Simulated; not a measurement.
{"formula": "BaSn", "space_group": "Cmcm", "property": "phonon-limited electrical resistivity", "method": {"name": "Harmonic phonons and their coupling to the electrons by linear response in r²SCAN, without spin–orbit coupling, and then the Boltzmann equation, whose result our own script scales to the converged plasma energy", "program": "dft", "known_error": "In our tests it gave 0.35 to 1.6 times the measured resistivities of 37 compounds, and typically 0.85 times."}, "notes": ["The mesh of phonons stands for a supercell 13 Å wide. The electrons' smearing of 0.4 eV, with which the phonons were calculated, can hide a weak charge-density wave. For the sums over the Fermi surface, the phonons and their coupling were interpolated onto a much denser mesh.", "The resistivity that is given without an axis is the inverse of the conductivity's mean over directions, the mean free path is a mean too, and the plasma energy a root mean square.", "In our tests on 20 superconductors, λ in r²SCAN was typically 1.5 times the value inferred from experiment."], "caution": "Some of these results are doubtful; see the notes after them.", "structure": {"cell": {"a": 5.374, "b": 12.63, "c": 4.708}, "sites": [["Ba", "4c", 0, 0.1344, 0.25], ["Sn", "4c", 0, 0.4274, 0.25]], "relaxed_in": "r²SCAN", "starting_structure": "a measured one from the Crystallography Open Database"}, "values": {"resistivity_300K_microohm_cm": 68, "resistivity_by_axis_300K_microohm_cm": {"a": 65, "b": 300, "c": 39}, "resistivity_rise_300K_percent_per_K": 0.34, "resistivity_77K_microohm_cm": 14, "resistivity_of_8nm_wire_along_best_of_three_axes_300K_microohm_cm": 77, "current_weighted_mean_free_path_300K_nm": 13, "drude_lifetime_300K_fs": 27, "electronic_thermal_conductivity_by_wiedemann_franz_300K_W_per_m_K": 11, "plasma_energy_eV": 1.6, "plasma_energy_by_axis_eV": {"a": 1.6, "b": 0.77, "c": 2.2}, "root_mean_square_fermi_speed_1e6_m_per_s": 0.41, "states_of_both_spins_at_fermi_level_per_eV_per_atom": 0.25, "electron_phonon_coupling_lambda": 0.15, "transport_electron_phonon_coupling": 0.15, "phonon_energy_below_which_half_of_the_transport_coupling_lies_meV": 9.6, "phonon_energy_below_which_half_of_the_resistivity_at_77K_lies_meV": 9.3}, "ground_state": {"method": "r²SCAN", "program": "dft", "energy_above_hull_meV_per_atom": 0, "magnetic_order": "none"}, "notes_on_the_results": {"notes": ["The ground state is a semimetal, whose bands overlap by under 0.5 eV, so the values depend strongly on where the functional puts the bands' edges. Two such crystals that we compared with measurements got only about a third of their measured resistivities.", "In μΩ cm, the resistivity is 1207 times the transport coupling, λ_tr, over the square of the plasma energy in eV, times 0.99 for how fully 300 K excites the phonons, and times 1.00 for the rest: the current favours the states that scatter least, and the bands change within kT of the Fermi level. The rise with temperature and the value at 77 K are by Ziman's formula, which at 77 K lay 10 to 80% above the full Boltzmann equation in our tests.", "The wire is a square one along c, the best of three directions at right angles, whose walls scatter every electron diffusely. Wires in other directions may differ: in our two tests on cubic metals, they gave up to 7% more in NiAl, and about twice as much in ReO₃.", "The mean free path isn't scaled to the converged plasma energy, and its convergence with the mesh for the Fermi surface wasn't checked. With an eighth of the points on the mesh for the Fermi surface, the resistivity comes out 1% lower, and changes by up to 2% along single directions, and the wire's differs by 1%. The full mesh's density of states is within 3% of the converged one. The phonons' own mesh wasn't refined. The phonons were calculated directly at none of the wavevectors that would double the primitive cell, so an instability there could be missed."]}, "run_times": {"this_property": ["r²SCAN single point (4 atoms, 75 k-points): 6 s on 4 vCPUs (AMD EPYC).", "r²SCAN relaxation (4 atoms, 216 k-points, 2 steps): 9 s on 4 vCPUs (AMD EPYC).", "r²SCAN relaxation (4 atoms, 1,408 k-points, 2 steps): 9 s on 16 vCPUs (AMD EPYC).", "r²SCAN DFPT electron–phonon coupling with its ground state, Boltzmann resistivity and Eliashberg equations (4 atoms, 405 k-points, 15-point q-mesh, 7,680-point fine k- and q-mesh): 21 min on 60 vCPUs (AMD EPYC).", "Together these used 21 vCPU-hours."]}}